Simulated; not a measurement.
{"formula": "CoPt", "space_group": "Cmcm", "property": "optical response and colour of a metal", "method": {"name": "r²SCAN", "program": "dft", "known_error": "In our tests on 21 metals, its reflectance near 633 nm missed the measured one by 4 percentage points in the median, but by 19 to 28 in copper, TiN and AuAl₂, and in an earlier test by 38 in VN."}, "notes": ["The spectrum is that of independent particles, without local fields or spin–orbit coupling. The free electrons' damping isn't calculated, but taken as 0.1 eV. The transitions between bands are smeared by 0.1 eV, and their lifetimes, which would smooth peaks and dips, are left out.", "A reflectance is a flat surface's at normal incidence, and the colour is that of its mirror reflection in daylight. They and ε are means over polarisations. The film is free-standing and has that mean ε, and the sunlight is AM1.5G. The sphere is far smaller than the wavelength, and a value for a range is a mean over photon energy.", "These are the figures of the magnetic order that is given, and can change much with that order. The plasma energy and colour can be far off if the moments are false.", "The lowest plasmon is taken as the first energy at which ε₁ rises through zero with an ε₂ under 2, or under 5 if that zero is sharp.", "The remaining notes are on the crystal's structure and ground state.", "r²SCAN puts the magnetic metals Cr, Fe and Co too low in energy beside many of their compounds, so one that has been made can seem unstable, most of all where that element is among its competing phases.", "r²SCAN can give a metal moments that are too large, or that the real one lacks, and can choose the wrong order."], "caution": "The crystal's structure or ground state is in some doubt; see the notes after the results.", "values": {"unscreened_plasma_energy_of_free_electrons_eV": 5.97, "least_unscreened_plasma_energy_over_polarisations_eV": 5.07, "polarisation_of_plasmon_and_onset": "along a", "lowest_plasmon_eV": null, "interband_onset_eV": null, "reflectance_percent": {"450 nm": 66, "550 nm": 64, "633 nm": 68, "650 nm": 67}, "permittivity_at_633_nm": {"ε1": -11, "ε2": 32}, "interband_ε2": {"0.5 eV": 41, "0.75 eV": 55, "1 eV": 52, "1.25 eV": 46, "1.5 eV": 37, "2 eV": 30, "3 eV": 15, "5 eV": 5.6}, "plasmonic_quality_−ε1/ε2_at_633_nm": 0.34, "colour_CIELAB": {"L*": 85, "a*": 3, "b*": 0, "C*": 3}, "sunlight_absorbed_by_an_opaque_piece_percent": 32, "daylight_through_a_10_nm_film_percent": 15, "width_of_hyperbolic_range_eV": 0.0, "absorption_of_a_small_sphere_in_water_um2_per_um3": {"400 to 700 nm": 11, "700 to 1350 nm": 3.4}, "mean_interband_ε2_from_800_to_2500_nm": 48}, "structure": {"cell": {"a": 2.682, "b": 9.805, "c": 4.053}, "sites": [["Co", "4c", 0, 0.0648, 0.25], ["Pt", "4c", 0, 0.3307, 0.25]], "relaxed_in": "r²SCAN", "starting_structure": "a calculated one from the Alexandria database"}, "ground_state": {"method": "r²SCAN", "program": "dft", "energy_above_hull_meV_per_atom": 24, "magnetic_order": "ferromagnetic"}, "notes_on_the_results": {"notes": ["The free electrons' plasma energy is 5.97 eV (6.9 along a, 5.1 along b and 5.8 along c). The plasmon is given for light polarised along a, where the crystal conducts best. That polarisation's ε₁ first rises through zero at 6.41 eV, but with an ε₂ of 3.7 that is too damped to count as a plasmon. With such a loss a zero counts only if its width is under a fifth of its energy, and this one's width is 2.95 eV. That polarisation has no plasmon up to 24 eV.", "Up to 8 eV, the mean ε₂ of the transitions between bands has a local peak of 54 at 0.8 eV. For light polarised along a, the ε₂ of the transitions between bands is already over 1 at 0.3 eV, the lowest energy that is looked at, so no onset is given.", "At 633 nm, depending on the polarisation, it reflects 68% along a, 71% along b and 65% along c, a contrast of 6 points.", "The absorption of a small sphere of it in water has no strong, clear peak between 0.5 and 5 eV, but rises to 96 μm² per μm³ by 5 eV. The sphere's plasmon needs ε₁ near −3.5 and a small ε₂.", "From 6.42 eV to 6.94 eV, ε₁ is negative for one polarisation and positive for another, and that is the widest of several such stretches. But to count as hyperbolic it has to be larger in size than ε₂ in both, and no such range is 0.05 eV wide. Within that stretch it comes nearest at 6.72 eV, where ε is 0.61 + 3.9i along a, −0.53 + 3.3i along b and −0.30 + 3.2i along c.", "The remaining notes are on the crystal's structure and ground state.", "Another structure of this formula, a measured one (COD 1525472) in space group P4/mmm, lies 22 meV per atom below the crystal."]}, "run_times": {"this_property": ["r²SCAN single point with independent-particle optics (4 atoms, 3,888 k-points, 1,944-point k-mesh for the optics, 78 bands, k·p interpolation between the k-points, spin-polarised): 64 s on 16 vCPUs (AMD EPYC)."]}}